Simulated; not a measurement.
{"material": "amorphous Al₀.₇Zn₀.₃O₁.₃₅ on GaN", "family": "amorphous insulators on GaN and silicon carbide", "design": {"channel": "GaN", "host": "Al", "guest": "Zn", "share": 0.3, "nitrogen": 0}, "what": "one periodic stack of amorphous Al₀.₇Zn₀.₃O₁.₃₅ and GaN(0001), with two interfaces", "formula": "Al40Ga120Zn17H18N120O86", "method": "Quenched from the melt with the learned potential PET-MAD, and partly relaxed in r²SCAN with the channel's inner planes held. The barriers use this stack's line-up, HSE06 edges for the channel, and dielectric-dependent PBE0 edges for the vibrating glass. The channel is two mirrored halves, whose backs are capped with hydrogen and face each other across a gap.", "check_against_measurements": {"summary": "Barriers for holes were compared with 18 photoemission values from three groups, mostly of simple oxides on GaN. A change of insulator within one group's values was 0.63 eV off, against 1.03 eV for predicting no change, but among the metal oxides alone it was hardly better than predicting no change. Barriers for electrons failed the same check (1.6 eV off, no better than no change), and oxynitrides, the interface's own dipole and the other properties are unchecked.", "properties": {"barrier for holes": {"bar": "missed, with an error in a change of 0.63 eV, where 0.5 was allowed and predicting no change gives 1.03", "least_change_taken_as_resolved": "0.65 eV"}}, "failed": {"barrier for electrons": "an error in a change of 1.63 eV, against a bar of 0.50 and 1.60 for predicting no change"}}, "known_limit": "Against 12 measured cases on GaN and SiC, ten of this method's conduction edges were within about 0.8 eV, as often high as low. MgO's was about 3 eV too low, and that of an oxide of Al and Ti 1.5 eV too high. So a change in the barrier for electrons between insulators was no better than predicting none.", "caveats": ["By our own rule, a cell is partly crystallised if its cations' strongest Bragg peak is over half a perfect crystal's. Glassy ones have 0.15 to 0.4 of it, and some lie between.", "The hybrid's gaps of these glasses can miss those of real films by about 2 eV either way. Silica's is 9.9 eV against a measured 8.9 (Afanas'ev and Stesmans, 2000), and MgO's barriers on GaN are 2.3 eV for holes and 0.1 for electrons, against a measured 1.2 and 2.8 (Supardan and colleagues, 2019)."], "against_photoemission": "This very pair wasn't compared. In the check's Al₂O₃ on GaN, the insulator's conduction edge over the channel's valence edge is 0.13 eV above the median of 3 series of measurements (whose values span 0.8 eV), and the barrier for holes is within 0.1 eV of the median of 2 series of measurements (whose values span 0.8 eV). This design may miss by another amount.", "quench_ps": 14.4, "partly_crystallised": false, "strongest_bragg_peak_of_the_cations": 0.172, "barriers_ev": {"electrons": 1.49, "holes": 1.406}, "r2scan_gap_at_one_k_point_ev": 2.089, "largest_force_left_ev_angstrom": 0.059, "structure_from_learned_potential": {"lattice_angstrom": [[9.567, 5.524, 0.0], [-9.567, 5.524, 0.0], [0.0, 0.0, 48.154]], "sites_fractional": [["Ga", 0.0041, 0.4986, 0.5811], ["Ga", 0.1708, 0.8487, 0.5828], ["Ga", 0.0038, 0.9973, 0.5843], ["Ga", 0.1691, 0.3343, 0.5799], ["Ga", 0.3403, 0.6758, 0.5853], ["Ga", 0.3239, 0.1526, 0.5874], ["Ga", 0.4986, 0.5015, 0.583], ["Ga", 0.6659, 0.8349, 0.5804], ["Ga", 0.5018, 0.0058, 0.5825], ["Ga", 0.6675, 0.3339, 0.581], ["Ga", 0.834, 0.6631, 0.5807], ["Ga", 0.8358, 0.1647, 0.5797], ["N", 0.1695, 0.6735, 0.5722], ["N", 0.3395, 0.0049, 0.5675], ["N", 0.1681, 0.1649, 0.5703], ["N", 0.3342, 0.5065, 0.5693], ["N", 0.5016, 0.8391, 0.5688], ["N", 0.4979, 0.3326, 0.5706], ["N", 0.6666, 0.6655, 0.5697], ["N", 0.837, 0.9978, 0.5686], ["N", 0.6707, 0.1687, 0.569], ["N", 0.8365, 0.4974, 0.5683], ["N", 0.9973, 0.8308, 0.5689], ["N", 0.0026, 0.3335, 0.5678], ["Ga", 0.1683, 0.6689, 0.5297], ["Ga", 0.3344, 0.0016, 0.5283], ["Ga", 0.1676, 0.1653, 0.5293], ["Ga", 0.3341, 0.5018, 0.5288], ["Ga", 0.4995, 0.8343, 0.5286], ["Ga", 0.4983, 0.3323, 0.5297], ["Ga", 0.6662, 0.6659, 0.5286], ["Ga", 0.8345, 0.9993, 0.5284], ["Ga", 0.6663, 0.1663, 0.5284], ["Ga", 0.8335, 0.4992, 0.528], ["Ga", 0.0001, 0.8336, 0.5286], ["Ga", 0.0004, 0.3333, 0.5277], ["N", 0.0, 0.5, 0.5154], ["N", 0.1667, 0.8333, 0.5154], ["N", 0.0, 0.0, 0.5154], ["N", 0.1667, 0.3333, 0.5154], ["N", 0.3333, 0.6667, 0.5154], ["N", 0.3333, 0.1667, 0.5154], ["N", 0.5, 0.5, 0.5154], ["N", 0.6667, 0.8333, 0.5154], ["N", 0.5, 0.0, 0.5154], ["N", 0.6667, 0.3333, 0.5154], ["N", 0.8333, 0.6667, 0.5154], ["N", 0.8333, 0.1667, 0.5154], ["Ga", 0.0, 0.5, 0.4748], ["Ga", 0.1667, 0.8333, 0.4748], ["Ga", 0.0, 0.0, 0.4748], ["Ga", 0.1667, 0.3333, 0.4748], ["Ga", 0.3333, 0.6667, 0.4748], ["Ga", 0.3333, 0.1667, 0.4748], ["Ga", 0.5, 0.5, 0.4748], ["Ga", 0.6667, 0.8333, 0.4748], ["Ga", 0.5, 0.0, 0.4748], ["Ga", 0.6667, 0.3333, 0.4748], ["Ga", 0.8333, 0.6667, 0.4748], ["Ga", 0.8333, 0.1667, 0.4748], ["N", 0.1667, 0.6667, 0.4615], ["N", 0.3333, 1.0, 0.4615], ["N", 0.1667, 0.1667, 0.4615], ["N", 0.3333, 0.5, 0.4615], ["N", 0.5, 0.8333, 0.4615], ["N", 0.5, 0.3333, 0.4615], ["N", 0.6667, 0.6667, 0.4615], ["N", 0.8333, 1.0, 0.4615], ["N", 0.6667, 0.1667, 0.4615], ["N", 0.8333, 0.5, 0.4615], ["N", 0.0, 0.8333, 0.4615], ["N", 1.0, 0.3333, 0.4615], ["Ga", 0.1667, 0.6667, 0.4209], ["Ga", 0.3333, 1.0, 0.4209], ["Ga", 0.1667, 0.1667, 0.4209], ["Ga", 0.3333, 0.5, 0.4209], ["Ga", 0.5, 0.8333, 0.4209], ["Ga", 0.5, 0.3333, 0.4209], ["Ga", 0.6667, 0.6667, 0.4209], ["Ga", 0.8333, 1.0, 0.4209], ["Ga", 0.6667, 0.1667, 0.4209], ["Ga", 0.8333, 0.5, 0.4209], ["Ga", 0.0, 0.8333, 0.4209], ["Ga", 1.0, 0.3333, 0.4209], ["N", 0.0, 0.5, 0.4076], ["N", 0.1667, 0.8333, 0.4076], ["N", 0.0, 0.0, 0.4076], ["N", 0.1667, 0.3333, 0.4076], ["N", 0.3333, 0.6667, 0.4076], ["N", 0.3333, 0.1667, 0.4076], ["N", 0.5, 0.5, 0.4076], ["N", 0.6667, 0.8333, 0.4076], ["N", 0.5, 0.0, 0.4076], ["N", 0.6667, 0.3333, 0.4076], ["N", 0.8333, 0.6667, 0.4076], ["N", 0.8333, 0.1667, 0.4076], ["Ga", 0.0, 0.5, 0.3669], ["Ga", 0.1667, 0.8333, 0.3669], ["Ga", 0.0, 0.0, 0.3669], ["Ga", 0.1667, 0.3333, 0.3669], ["Ga", 0.3333, 0.6667, 0.3669], ["Ga", 0.3333, 0.1667, 0.3669], ["Ga", 0.5, 0.5, 0.3669], ["Ga", 0.6667, 0.8333, 0.3669], ["Ga", 0.5, 0.0, 0.3669], ["Ga", 0.6667, 0.3333, 0.3669], ["Ga", 0.8333, 0.6667, 0.3669], ["Ga", 0.8333, 0.1667, 0.3669], ["N", 0.1667, 0.6667, 0.3536], ["N", 0.3333, 1.0, 0.3536], ["N", 0.1667, 0.1667, 0.3536], ["N", 0.3333, 0.5, 0.3536], ["N", 0.5, 0.8333, 0.3536], ["N", 0.5, 0.3333, 0.3536], ["N", 0.6667, 0.6667, 0.3536], ["N", 0.8333, 1.0, 0.3536], ["N", 0.6667, 0.1667, 0.3536], ["N", 0.8333, 0.5, 0.3536], ["N", 0.0, 0.8333, 0.3536], ["N", 1.0, 0.3333, 0.3536], ["H", 0.3333, 1.0, 0.3325], ["H", 0.1667, 0.1667, 0.3325], ["H", 0.3333, 0.5, 0.3325], ["H", 0.5, 0.8333, 0.3325], ["H", 0.6667, 0.6667, 0.3325], ["H", 0.6667, 0.1667, 0.3325], ["H", 0.8333, 0.5, 0.3325], ["H", 0.0, 0.8333, 0.3325], ["H", 1.0, 0.3333, 0.3325], ["Ga", 0.0044, 0.5029, 0.9991], ["Ga", 0.1717, 0.8359, 0.999], ["Ga", 0.0072, 0.0052, 0.9998], ["Ga", 0.1765, 0.3393, 0.0042], ["Ga", 0.3382, 0.666, 0.9994], ["Ga", 0.337, 0.1675, 0.9994], ["Ga", 0.5097, 0.5026, 0.002], ["Ga", 0.6712, 0.8358, 0.0005], ["Ga", 0.5017, 0.0, 0.0009], ["Ga", 0.6714, 0.3321, 0.9971], ["Ga", 0.8393, 0.6692, 0.0003], ["Ga", 0.8419, 0.1716, 0.0], ["N", 0.1714, 0.6682, 0.0122], ["N", 0.3351, 0.9995, 0.0141], ["N", 0.1714, 0.1686, 0.0142], ["N", 0.3435, 0.5049, 0.0147], ["N", 0.5035, 0.833, 0.0133], ["N", 0.5068, 0.3338, 0.0126], ["N", 0.6746, 0.6709, 0.014], ["N", 0.8384, 0.0032, 0.0127], ["N", 0.6719, 0.1661, 0.0127], ["N", 0.8366, 0.5014, 0.0128], ["N", 0.0052, 0.8373, 0.0125], ["N", 0.0062, 0.3387, 0.014], ["Ga", 0.1673, 0.667, 0.0533], ["Ga", 0.3332, 0.9997, 0.0539], ["Ga", 0.1675, 0.166, 0.0543], ["Ga", 0.3352, 0.5016, 0.0548], ["Ga", 0.5002, 0.8332, 0.0538], ["Ga", 0.5012, 0.3326, 0.0534], ["Ga", 0.6681, 0.6675, 0.0542], ["Ga", 0.8341, 0.0007, 0.0537], ["Ga", 0.6673, 0.1669, 0.0534], ["Ga", 0.8332, 0.4996, 0.0533], ["Ga", 0.001, 0.834, 0.0535], ["Ga", 0.0001, 0.3343, 0.0543], ["N", 0.0, 0.5, 0.0672], ["N", 0.1667, 0.8333, 0.0672], ["N", 0.0, 0.0, 0.0672], ["N", 0.1667, 0.3333, 0.0672], ["N", 0.3333, 0.6667, 0.0672], ["N", 0.3333, 0.1667, 0.0672], ["N", 0.5, 0.5, 0.0672], ["N", 0.6667, 0.8333, 0.0672], ["N", 0.5, 0.0, 0.0672], ["N", 0.6667, 0.3333, 0.0672], ["N", 0.8333, 0.6667, 0.0672], ["N", 0.8333, 0.1667, 0.0672], ["Ga", 0.0, 0.5, 0.1079], ["Ga", 0.1667, 0.8333, 0.1079], ["Ga", 0.0, 0.0, 0.1079], ["Ga", 0.1667, 0.3333, 0.1079], ["Ga", 0.3333, 0.6667, 0.1079], ["Ga", 0.3333, 0.1667, 0.1079], ["Ga", 0.5, 0.5, 0.1079], ["Ga", 0.6667, 0.8333, 0.1079], ["Ga", 0.5, 0.0, 0.1079], ["Ga", 0.6667, 0.3333, 0.1079], ["Ga", 0.8333, 0.6667, 0.1079], ["Ga", 0.8333, 0.1667, 0.1079], ["N", 0.1667, 0.6667, 0.1212], ["N", 0.3333, 1.0, 0.1212], ["N", 0.1667, 0.1667, 0.1212], ["N", 0.3333, 0.5, 0.1212], ["N", 0.5, 0.8333, 0.1212], ["N", 0.5, 0.3333, 0.1212], ["N", 0.6667, 0.6667, 0.1212], ["N", 0.8333, 1.0, 0.1212], ["N", 0.6667, 0.1667, 0.1212], ["N", 0.8333, 0.5, 0.1212], ["N", 0.0, 0.8333, 0.1212], ["N", 1.0, 0.3333, 0.1212], ["Ga", 0.1667, 0.6667, 0.1618], ["Ga", 0.3333, 1.0, 0.1618], ["Ga", 0.1667, 0.1667, 0.1618], ["Ga", 0.3333, 0.5, 0.1618], ["Ga", 0.5, 0.8333, 0.1618], ["Ga", 0.5, 0.3333, 0.1618], ["Ga", 0.6667, 0.6667, 0.1618], ["Ga", 0.8333, 1.0, 0.1618], ["Ga", 0.6667, 0.1667, 0.1618], ["Ga", 0.8333, 0.5, 0.1618], ["Ga", 0.0, 0.8333, 0.1618], ["Ga", 1.0, 0.3333, 0.1618], ["N", 0.0, 0.5, 0.1751], ["N", 0.1667, 0.8333, 0.1751], ["N", 0.0, 0.0, 0.1751], ["N", 0.1667, 0.3333, 0.1751], ["N", 0.3333, 0.6667, 0.1751], ["N", 0.3333, 0.1667, 0.1751], ["N", 0.5, 0.5, 0.1751], ["N", 0.6667, 0.8333, 0.1751], ["N", 0.5, 0.0, 0.1751], ["N", 0.6667, 0.3333, 0.1751], ["N", 0.8333, 0.6667, 0.1751], ["N", 0.8333, 0.1667, 0.1751], ["Ga", 0.0, 0.5, 0.2157], ["Ga", 0.1667, 0.8333, 0.2157], ["Ga", 0.0, 0.0, 0.2157], ["Ga", 0.1667, 0.3333, 0.2157], ["Ga", 0.3333, 0.6667, 0.2157], ["Ga", 0.3333, 0.1667, 0.2157], ["Ga", 0.5, 0.5, 0.2157], ["Ga", 0.6667, 0.8333, 0.2157], ["Ga", 0.5, 0.0, 0.2157], ["Ga", 0.6667, 0.3333, 0.2157], ["Ga", 0.8333, 0.6667, 0.2157], ["Ga", 0.8333, 0.1667, 0.2157], ["N", 0.1667, 0.6667, 0.229], ["N", 0.3333, 1.0, 0.229], ["N", 0.1667, 0.1667, 0.229], ["N", 0.3333, 0.5, 0.229], ["N", 0.5, 0.8333, 0.229], ["N", 0.5, 0.3333, 0.229], ["N", 0.6667, 0.6667, 0.229], ["N", 0.8333, 1.0, 0.229], ["N", 0.6667, 0.1667, 0.229], ["N", 0.8333, 0.5, 0.229], ["N", 0.0, 0.8333, 0.229], ["N", 1.0, 0.3333, 0.229], ["H", 0.3333, 1.0, 0.2502], ["H", 0.1667, 0.1667, 0.2502], ["H", 0.3333, 0.5, 0.2502], ["H", 0.5, 0.8333, 0.2502], ["H", 0.6667, 0.6667, 0.2502], ["H", 0.6667, 0.1667, 0.2502], ["H", 0.8333, 0.5, 0.2502], ["H", 0.0, 0.8333, 0.2502], ["H", 1.0, 0.3333, 0.2502], ["O", 0.9871, 0.8565, 0.9018], ["Al", 0.0046, 0.8856, 0.7278], ["Al", 0.7993, 0.839, 0.6851], ["Al", 0.1047, 0.9356, 0.6464], ["O", 0.6897, 0.4329, 0.8157], ["O", 0.6851, 0.7145, 0.713], ["Zn", 0.1804, 0.9515, 0.8911], ["Al", 0.7142, 0.7199, 0.7503], ["Al", 0.8426, 0.4701, 0.6333], ["O", 0.9739, 0.9782, 0.6227], ["O", 0.353, 0.0491, 0.7801], ["O", 0.8188, 0.0089, 0.9119], ["O", 0.8774, 0.557, 0.6659], ["O", 0.6821, 0.6968, 0.6587], ["Al", 0.8167, 0.5427, 0.8397], ["Al", 0.3422, 0.8864, 0.7906], ["Al", 0.9081, 0.1251, 0.6942], ["O", 0.0173, 0.0489, 0.9617], ["O", 0.6658, 0.8193, 0.9618], ["Al", 0.3313, 0.9969, 0.9498], ["Zn", 0.0334, 0.8304, 0.8125], ["O", 0.3517, 0.5675, 0.7873], ["Al", 0.0007, 0.306, 0.6334], ["O", 0.2141, 0.0689, 0.6723], ["O", 0.382, 0.7199, 0.6225], ["O", 0.8731, 0.3106, 0.9112], ["O", 0.1681, 0.8387, 0.9597], ["O", 0.5219, 0.5263, 0.9629], ["Al", 0.7111, 0.7481, 0.8421], ["Al", 0.2773, 0.3854, 0.7939], ["O", 0.6096, 0.0727, 0.7663], ["Al", 0.8685, 0.9195, 0.7862], ["Zn", 0.1413, 0.4181, 0.689], ["Al", 0.9225, 0.4503, 0.8869], ["O", 0.0774, 0.2343, 0.9135], ["Zn", 0.4207, 0.9143, 0.8894], ["Al", 0.8237, 0.988, 0.6322], ["O", 0.963, 0.2784, 0.6681], ["O", 0.2004, 0.3525, 0.9655], ["O", 0.2873, 0.7803, 0.7609], ["O", 0.991, 0.5024, 0.9602], ["O", 0.8279, 0.0494, 0.8019], ["O", 0.3671, 0.2435, 0.7087], ["O", 0.8983, 0.1759, 0.8625], ["Al", 0.3806, 0.105, 0.6919], ["O", 0.1546, 0.5987, 0.6896], ["O", 0.6954, 0.8722, 0.8624], ["Al", 0.1726, 0.7191, 0.8443], ["O", 0.9763, 0.4461, 0.6199], ["O", 0.085, 0.2311, 0.7066], ["O", 0.0603, 0.0043, 0.7943], ["Zn", 0.3449, 0.7554, 0.6909], ["Zn", 0.4138, 0.3694, 0.7397], ["Al", 0.4989, 0.1365, 0.7562], ["Al", 0.5787, 0.4272, 0.7886], ["O", 0.6662, 0.8465, 0.619], ["O", 0.1684, 0.0035, 0.7406], ["Zn", 0.0026, 0.6715, 0.9443], ["O", 0.8963, 0.8069, 0.7574], ["Zn", 0.6484, 0.9601, 0.7387], ["Al", 0.1864, 0.4641, 0.8487], ["O", 0.4909, 0.8657, 0.8055], ["Zn", 0.2451, 0.8753, 0.733], ["O", 0.078, 0.4936, 0.87], ["Al", 0.677, 0.6731, 0.9499], ["O", 0.8046, 0.9866, 0.6677], ["O", 0.9083, 0.5811, 0.9065], ["O", 0.3994, 0.9385, 0.6773], ["O", 0.2778, 0.3639, 0.6684], ["O", 0.8609, 0.1529, 0.6179], ["O", 0.3568, 0.0132, 0.9141], ["Al", 0.6584, 0.0335, 0.7979], ["O", 0.4648, 0.9672, 0.9634], ["O", 0.5386, 0.307, 0.7614], ["O", 0.142, 0.7918, 0.6516], ["O", 0.3513, 0.6435, 0.9611], ["O", 0.471, 0.5255, 0.6214], ["O", 0.8275, 0.7984, 0.8146], ["Al", 0.678, 0.8525, 0.8991], ["O", 0.8976, 0.2156, 0.9616], ["O", 0.707, 0.8644, 0.7653], ["O", 0.6991, 0.3181, 0.9605], ["O", 0.236, 0.8283, 0.873], ["Al", 0.2106, 0.0885, 0.7726], ["O", 0.9413, 0.8289, 0.6665], ["O", 0.252, 0.1537, 0.8871], ["Zn", 0.6938, 0.056, 0.8567], ["O", 0.1955, 0.9704, 0.6124], ["Zn", 0.3389, 0.8617, 0.6392], ["O", 0.7519, 0.1014, 0.7105], ["Al", 0.8523, 0.3395, 0.9474], ["O", 0.4385, 0.0566, 0.7234], ["Al", 0.4518, 0.4316, 0.8451], ["Al", 0.0526, 0.2151, 0.9504], ["Al", 0.5062, 0.6569, 0.7059], ["Al", 0.2484, 0.3038, 0.896], ["O", 0.385, 0.2447, 0.6237], ["Al", 0.0555, 0.6805, 0.6807], ["Al", 0.3543, 0.4917, 0.9494], ["O", 0.1379, 0.3533, 0.818], ["Zn", 0.9643, 0.188, 0.825], ["Al", 0.8208, 0.6732, 0.6512], ["O", 0.2945, 0.4016, 0.8628], ["O", 0.5202, 0.331, 0.8596], ["Zn", 0.9417, 0.9443, 0.9296], ["O", 0.2809, 0.6404, 0.8367], ["O", 0.8369, 0.619, 0.618], ["O", 0.1646, 0.335, 0.6189], ["O", 0.3315, 0.1421, 0.9628], ["Al", 0.5168, 0.2011, 0.6356], ["O", 0.8345, 0.6835, 0.961], ["O", 0.062, 0.7758, 0.7111], ["Al", 0.8437, 0.6902, 0.8955], ["O", 0.7964, 0.4009, 0.8605], ["Zn", 0.356, 0.6527, 0.7515], ["O", 0.3822, 0.519, 0.7262], ["O", 0.918, 0.9607, 0.71], ["O", 0.5311, 0.6251, 0.835], ["O", 0.68, 0.3336, 0.6211], ["O", 0.484, 0.7918, 0.7225], ["O", 0.251, 0.2641, 0.7682], ["Al", 0.5276, 0.6949, 0.6394], ["Al", 0.4283, 0.6853, 0.8153], ["O", 0.5357, 0.2006, 0.671], ["O", 0.9926, 0.6579, 0.8354], ["Zn", 0.5953, 0.0723, 0.6901], ["Zn", 0.4958, 0.8266, 0.9471], ["O", 0.7677, 0.6465, 0.8616], ["O", 0.566, 0.1185, 0.8721], ["O", 0.3578, 0.4406, 0.9165], ["O", 0.7095, 0.7142, 0.9131], ["Zn", 0.4412, 0.1841, 0.8896], ["Al", 0.9111, 0.179, 0.8982], ["Al", 0.2214, 0.2193, 0.6908], ["O", 0.6121, 0.5673, 0.7676], ["Al", 0.6335, 0.265, 0.846], ["O", 0.6655, 0.1518, 0.8233], ["O", 0.2161, 0.8379, 0.8158], ["O", 0.4557, 0.6803, 0.6728], ["Al", 0.3284, 0.3664, 0.6349], ["O", 0.4207, 0.3792, 0.81], ["O", 0.518, 0.8347, 0.9074], ["O", 0.4837, 0.042, 0.6196]]}, "structure_after_r2scan": {"lattice_angstrom": [[9.567, 5.524, 0.0], [-9.567, 5.524, 0.0], [0.0, 0.0, 48.154]], "sites_fractional": [["Ga", 0.001, 0.495, 0.5821], ["Ga", 0.1654, 0.8409, 0.5844], ["Ga", 0.9971, 0.996, 0.5836], ["Ga", 0.1651, 0.3326, 0.5805], ["Ga", 0.3364, 0.6723, 0.5847], ["Ga", 0.3342, 0.1685, 0.5839], ["Ga", 0.4965, 0.5017, 0.5834], ["Ga", 0.6623, 0.8328, 0.5809], ["Ga", 0.4989, 0.0038, 0.5826], ["Ga", 0.6671, 0.3327, 0.5814], ["Ga", 0.8335, 0.6623, 0.5821], ["Ga", 0.8322, 0.1624, 0.5806], ["N", 0.1657, 0.6689, 0.5718], ["N", 0.3321, 0.0037, 0.569], ["N", 0.1665, 0.1642, 0.57], ["N", 0.3318, 0.5032, 0.5692], ["N", 0.4984, 0.8375, 0.5686], ["N", 0.5011, 0.3369, 0.5698], ["N", 0.6657, 0.6643, 0.5702], ["N", 0.8317, 0.9964, 0.5681], ["N", 0.6679, 0.1675, 0.5689], ["N", 0.8352, 0.4966, 0.5688], ["N", 0.9968, 0.8301, 0.5694], ["N", 0.999, 0.3307, 0.5681], ["Ga", 0.1673, 0.6678, 0.5299], ["Ga", 0.333, 0.0006, 0.529], ["Ga", 0.1668, 0.1655, 0.5291], ["Ga", 0.3336, 0.5014, 0.5289], ["Ga", 0.4994, 0.8342, 0.5286], ["Ga", 0.4997, 0.3338, 0.529], ["Ga", 0.6665, 0.666, 0.529], ["Ga", 0.8335, 0.9993, 0.5283], ["Ga", 0.6664, 0.1662, 0.5285], ["Ga", 0.8337, 0.4995, 0.5284], ["Ga", 0.0001, 0.8332, 0.5291], ["Ga", 0.9998, 0.3331, 0.528], ["N", 0.0, 0.5, 0.5154], ["N", 0.1667, 0.8333, 0.5154], ["N", 0.0, 0.0, 0.5154], ["N", 0.1667, 0.3333, 0.5154], ["N", 0.3333, 0.6667, 0.5154], ["N", 0.3333, 0.1667, 0.5154], ["N", 0.5, 0.5, 0.5154], ["N", 0.6667, 0.8333, 0.5154], ["N", 0.5, 0.0, 0.5154], ["N", 0.6667, 0.3333, 0.5154], ["N", 0.8333, 0.6667, 0.5154], ["N", 0.8333, 0.1667, 0.5154], ["Ga", 0.0, 0.5, 0.4748], ["Ga", 0.1667, 0.8333, 0.4748], ["Ga", 0.0, 0.0, 0.4748], ["Ga", 0.1667, 0.3333, 0.4748], ["Ga", 0.3333, 0.6667, 0.4748], ["Ga", 0.3333, 0.1667, 0.4748], ["Ga", 0.5, 0.5, 0.4748], ["Ga", 0.6667, 0.8333, 0.4748], ["Ga", 0.5, 0.0, 0.4748], ["Ga", 0.6667, 0.3333, 0.4748], ["Ga", 0.8333, 0.6667, 0.4748], ["Ga", 0.8333, 0.1667, 0.4748], ["N", 0.1667, 0.6667, 0.4615], ["N", 0.3333, 1.0, 0.4615], ["N", 0.1667, 0.1667, 0.4615], ["N", 0.3333, 0.5, 0.4615], ["N", 0.5, 0.8333, 0.4615], ["N", 0.5, 0.3333, 0.4615], ["N", 0.6667, 0.6667, 0.4615], ["N", 0.8333, 1.0, 0.4615], ["N", 0.6667, 0.1667, 0.4615], ["N", 0.8333, 0.5, 0.4615], ["N", 0.0, 0.8333, 0.4615], ["N", 1.0, 0.3333, 0.4615], ["Ga", 0.1667, 0.6667, 0.4209], ["Ga", 0.3333, 1.0, 0.4209], ["Ga", 0.1667, 0.1667, 0.4209], ["Ga", 0.3333, 0.5, 0.4209], ["Ga", 0.5, 0.8333, 0.4209], ["Ga", 0.5, 0.3333, 0.4209], ["Ga", 0.6667, 0.6667, 0.4209], ["Ga", 0.8333, 1.0, 0.4209], ["Ga", 0.6667, 0.1667, 0.4209], ["Ga", 0.8333, 0.5, 0.4209], ["Ga", 0.0, 0.8333, 0.4209], ["Ga", 1.0, 0.3333, 0.4209], ["N", 0.0, 0.5, 0.4076], ["N", 0.1667, 0.8333, 0.4076], ["N", 0.0, 0.0, 0.4076], ["N", 0.1667, 0.3333, 0.4076], ["N", 0.3333, 0.6667, 0.4076], ["N", 0.3333, 0.1667, 0.4076], ["N", 0.5, 0.5, 0.4076], ["N", 0.6667, 0.8333, 0.4076], ["N", 0.5, 0.0, 0.4076], ["N", 0.6667, 0.3333, 0.4076], ["N", 0.8333, 0.6667, 0.4076], ["N", 0.8333, 0.1667, 0.4076], ["Ga", 0.0, 0.5, 0.3669], ["Ga", 0.1667, 0.8333, 0.3669], ["Ga", 0.0, 0.0, 0.3669], ["Ga", 0.1667, 0.3333, 0.3669], ["Ga", 0.3333, 0.6667, 0.3669], ["Ga", 0.3333, 0.1667, 0.3669], ["Ga", 0.5, 0.5, 0.3669], ["Ga", 0.6667, 0.8333, 0.3669], ["Ga", 0.5, 0.0, 0.3669], ["Ga", 0.6667, 0.3333, 0.3669], ["Ga", 0.8333, 0.6667, 0.3669], ["Ga", 0.8333, 0.1667, 0.3669], ["N", 0.1667, 0.6667, 0.3536], ["N", 0.3333, 1.0, 0.3536], ["N", 0.1667, 0.1667, 0.3536], ["N", 0.3333, 0.5, 0.3536], ["N", 0.5, 0.8333, 0.3536], ["N", 0.5, 0.3333, 0.3536], ["N", 0.6667, 0.6667, 0.3536], ["N", 0.8333, 1.0, 0.3536], ["N", 0.6667, 0.1667, 0.3536], ["N", 0.8333, 0.5, 0.3536], ["N", 0.0, 0.8333, 0.3536], ["N", 1.0, 0.3333, 0.3536], ["H", 0.3333, 1.0, 0.3325], ["H", 0.1667, 0.1667, 0.3325], ["H", 0.3333, 0.5, 0.3325], ["H", 0.5, 0.8333, 0.3325], ["H", 0.6667, 0.6667, 0.3325], ["H", 0.6667, 0.1667, 0.3325], ["H", 0.8333, 0.5, 0.3325], ["H", 0.0, 0.8333, 0.3325], ["H", 1.0, 0.3333, 0.3325], ["Ga", 0.9998, 0.5014, 0.9988], ["Ga", 0.166, 0.833, 0.9991], ["Ga", 0.003, 0.0039, 0.9994], ["Ga", 0.171, 0.3367, 0.0041], ["Ga", 0.3333, 0.6633, 0.9994], ["Ga", 0.3325, 0.1652, 0.9996], ["Ga", 0.5038, 0.5001, 0.0019], ["Ga", 0.6664, 0.8346, 0.0007], ["Ga", 0.496, 0.9981, 0.0007], ["Ga", 0.6671, 0.3311, 0.9975], ["Ga", 0.834, 0.6678, 0.0002], ["Ga", 0.8367, 0.1699, 0.0001], ["N", 0.1672, 0.6662, 0.0122], ["N", 0.3302, 0.9973, 0.0143], ["N", 0.1671, 0.1669, 0.0142], ["N", 0.3384, 0.5022, 0.0147], ["N", 0.4987, 0.8313, 0.0133], ["N", 0.5024, 0.3322, 0.0127], ["N", 0.6692, 0.6688, 0.0139], ["N", 0.8345, 0.0019, 0.0128], ["N", 0.6671, 0.164, 0.0127], ["N", 0.8332, 0.5009, 0.0128], ["N", 0.0005, 0.8359, 0.0125], ["N", 0.0017, 0.3374, 0.0139], ["Ga", 0.1666, 0.6666, 0.0532], ["Ga", 0.3326, 0.9994, 0.054], ["Ga", 0.167, 0.1658, 0.0542], ["Ga", 0.3346, 0.5012, 0.0547], ["Ga", 0.4996, 0.8331, 0.0537], ["Ga", 0.5006, 0.3325, 0.0534], ["Ga", 0.6675, 0.6671, 0.0542], ["Ga", 0.8337, 0.0006, 0.0536], ["Ga", 0.6665, 0.1665, 0.0534], ["Ga", 0.833, 0.4998, 0.0533], ["Ga", 0.0004, 0.8339, 0.0534], ["Ga", 0.9996, 0.3344, 0.0542], ["N", 0.0, 0.5, 0.0672], ["N", 0.1667, 0.8333, 0.0672], ["N", 0.0, 0.0, 0.0672], ["N", 0.1667, 0.3333, 0.0672], ["N", 0.3333, 0.6667, 0.0672], ["N", 0.3333, 0.1667, 0.0672], ["N", 0.5, 0.5, 0.0672], ["N", 0.6667, 0.8333, 0.0672], ["N", 0.5, 0.0, 0.0672], ["N", 0.6667, 0.3333, 0.0672], ["N", 0.8333, 0.6667, 0.0672], ["N", 0.8333, 0.1667, 0.0672], ["Ga", 0.0, 0.5, 0.1079], ["Ga", 0.1667, 0.8333, 0.1079], ["Ga", 0.0, 0.0, 0.1079], ["Ga", 0.1667, 0.3333, 0.1079], ["Ga", 0.3333, 0.6667, 0.1079], ["Ga", 0.3333, 0.1667, 0.1079], ["Ga", 0.5, 0.5, 0.1079], ["Ga", 0.6667, 0.8333, 0.1079], ["Ga", 0.5, 0.0, 0.1079], ["Ga", 0.6667, 0.3333, 0.1079], ["Ga", 0.8333, 0.6667, 0.1079], ["Ga", 0.8333, 0.1667, 0.1079], ["N", 0.1667, 0.6667, 0.1212], ["N", 0.3333, 1.0, 0.1212], ["N", 0.1667, 0.1667, 0.1212], ["N", 0.3333, 0.5, 0.1212], ["N", 0.5, 0.8333, 0.1212], ["N", 0.5, 0.3333, 0.1212], ["N", 0.6667, 0.6667, 0.1212], ["N", 0.8333, 1.0, 0.1212], ["N", 0.6667, 0.1667, 0.1212], ["N", 0.8333, 0.5, 0.1212], ["N", 0.0, 0.8333, 0.1212], ["N", 1.0, 0.3333, 0.1212], ["Ga", 0.1667, 0.6667, 0.1618], ["Ga", 0.3333, 1.0, 0.1618], ["Ga", 0.1667, 0.1667, 0.1618], ["Ga", 0.3333, 0.5, 0.1618], ["Ga", 0.5, 0.8333, 0.1618], ["Ga", 0.5, 0.3333, 0.1618], ["Ga", 0.6667, 0.6667, 0.1618], ["Ga", 0.8333, 1.0, 0.1618], ["Ga", 0.6667, 0.1667, 0.1618], ["Ga", 0.8333, 0.5, 0.1618], ["Ga", 0.0, 0.8333, 0.1618], ["Ga", 1.0, 0.3333, 0.1618], ["N", 0.0, 0.5, 0.1751], ["N", 0.1667, 0.8333, 0.1751], ["N", 0.0, 0.0, 0.1751], ["N", 0.1667, 0.3333, 0.1751], ["N", 0.3333, 0.6667, 0.1751], ["N", 0.3333, 0.1667, 0.1751], ["N", 0.5, 0.5, 0.1751], ["N", 0.6667, 0.8333, 0.1751], ["N", 0.5, 0.0, 0.1751], ["N", 0.6667, 0.3333, 0.1751], ["N", 0.8333, 0.6667, 0.1751], ["N", 0.8333, 0.1667, 0.1751], ["Ga", 0.0, 0.5, 0.2157], ["Ga", 0.1667, 0.8333, 0.2157], ["Ga", 0.0, 0.0, 0.2157], ["Ga", 0.1667, 0.3333, 0.2157], ["Ga", 0.3333, 0.6667, 0.2157], ["Ga", 0.3333, 0.1667, 0.2157], ["Ga", 0.5, 0.5, 0.2157], ["Ga", 0.6667, 0.8333, 0.2157], ["Ga", 0.5, 0.0, 0.2157], ["Ga", 0.6667, 0.3333, 0.2157], ["Ga", 0.8333, 0.6667, 0.2157], ["Ga", 0.8333, 0.1667, 0.2157], ["N", 0.1667, 0.6667, 0.229], ["N", 0.3333, 1.0, 0.229], ["N", 0.1667, 0.1667, 0.229], ["N", 0.3333, 0.5, 0.229], ["N", 0.5, 0.8333, 0.229], ["N", 0.5, 0.3333, 0.229], ["N", 0.6667, 0.6667, 0.229], ["N", 0.8333, 1.0, 0.229], ["N", 0.6667, 0.1667, 0.229], ["N", 0.8333, 0.5, 0.229], ["N", 0.0, 0.8333, 0.229], ["N", 1.0, 0.3333, 0.229], ["H", 0.3333, 1.0, 0.2502], ["H", 0.1667, 0.1667, 0.2502], ["H", 0.3333, 0.5, 0.2502], ["H", 0.5, 0.8333, 0.2502], ["H", 0.6667, 0.6667, 0.2502], ["H", 0.6667, 0.1667, 0.2502], ["H", 0.8333, 0.5, 0.2502], ["H", 0.0, 0.8333, 0.2502], ["H", 1.0, 0.3333, 0.2502], ["O", 0.9624, 0.8443, 0.9027], ["Al", 0.9675, 0.8553, 0.7306], ["Al", 0.7755, 0.8194, 0.6856], ["Al", 0.1063, 0.889, 0.6544], ["O", 0.6584, 0.4215, 0.8158], ["O", 0.6506, 0.6949, 0.7132], ["Zn", 0.1551, 0.936, 0.8914], ["Al", 0.675, 0.6981, 0.7506], ["Al", 0.8345, 0.4579, 0.6345], ["O", 0.9659, 0.9731, 0.6206], ["O", 0.3184, 0.0274, 0.7813], ["O", 0.797, 0.0009, 0.9119], ["O", 0.8574, 0.5349, 0.6678], ["O", 0.6686, 0.6812, 0.6591], ["Al", 0.7818, 0.5288, 0.8402], ["Al", 0.3051, 0.8648, 0.7926], ["Al", 0.8949, 0.1062, 0.6949], ["O", 0.0054, 0.0454, 0.9614], ["O", 0.6544, 0.8155, 0.9622], ["Al", 0.317, 0.99, 0.9497], ["Zn", 0.0034, 0.8156, 0.8146], ["O", 0.3188, 0.5477, 0.7866], ["Al", 0.9945, 0.296, 0.6354], ["O", 0.2107, 0.042, 0.6748], ["O", 0.3746, 0.7104, 0.6217], ["O", 0.8547, 0.3044, 0.9111], ["O", 0.1557, 0.8318, 0.96], ["O", 0.5106, 0.5208, 0.9628], ["Al", 0.6765, 0.7304, 0.8427], ["Al", 0.2449, 0.3661, 0.7933], ["O", 0.5795, 0.0526, 0.7664], ["Al", 0.8316, 0.8953, 0.7872], ["Zn", 0.1477, 0.3989, 0.6964], ["Al", 0.8939, 0.4398, 0.8863], ["O", 0.0566, 0.2289, 0.9133], ["Zn", 0.3947, 0.8996, 0.889], ["Al", 0.8189, 0.9786, 0.6321], ["O", 0.9553, 0.2624, 0.6698], ["O", 0.1896, 0.3465, 0.9654], ["O", 0.2492, 0.7566, 0.7634], ["O", 0.9804, 0.5001, 0.9601], ["O", 0.7918, 0.0256, 0.803], ["O", 0.3595, 0.2278, 0.7096], ["O", 0.8742, 0.1672, 0.8624], ["Al", 0.3793, 0.0903, 0.6931], ["O", 0.1316, 0.5638, 0.6993], ["O", 0.6695, 0.8604, 0.8626], ["Al", 0.1368, 0.694, 0.8464], ["O", 0.9691, 0.4361, 0.6208], ["O", 0.0718, 0.1989, 0.7075], ["O", 0.0254, 0.9848, 0.7951], ["Zn", 0.3115, 0.7395, 0.6891], ["Zn", 0.3922, 0.355, 0.7398], ["Al", 0.464, 0.1113, 0.7571], ["Al", 0.5449, 0.4066, 0.7885], ["O", 0.6581, 0.8362, 0.6193], ["O", 0.1318, 0.9781, 0.742], ["Zn", 0.9879, 0.6675, 0.9433], ["O", 0.8551, 0.7803, 0.7594], ["Zn", 0.6133, 0.9395, 0.7384], ["Al", 0.1538, 0.4463, 0.848], ["O", 0.458, 0.8482, 0.8064], ["Zn", 0.2103, 0.8524, 0.735], ["O", 0.049, 0.4887, 0.8682], ["Al", 0.6643, 0.6693, 0.9502], ["O", 0.7915, 0.9714, 0.6676], ["O", 0.8827, 0.57, 0.9067], ["O", 0.4063, 0.9309, 0.6756], ["O", 0.2652, 0.3341, 0.6687], ["O", 0.8528, 0.1461, 0.6187], ["O", 0.3352, 0.0017, 0.9141], ["Al", 0.6246, 0.0136, 0.7983], ["O", 0.4521, 0.9622, 0.9636], ["O", 0.5089, 0.2824, 0.7627], ["O", 0.1389, 0.7536, 0.6651], ["O", 0.3412, 0.6362, 0.9613], ["O", 0.4608, 0.5117, 0.6218], ["O", 0.7928, 0.776, 0.8155], ["Al", 0.6558, 0.8443, 0.8991], ["O", 0.8873, 0.2141, 0.9618], ["O", 0.6687, 0.8412, 0.7662], ["O", 0.6892, 0.3162, 0.9609], ["O", 0.2055, 0.8058, 0.875], ["Al", 0.1766, 0.0681, 0.7733], ["O", 0.9295, 0.8148, 0.6667], ["O", 0.2233, 0.138, 0.8881], ["Zn", 0.6691, 0.0446, 0.8564], ["O", 0.183, 0.8918, 0.6209], ["Zn", 0.3359, 0.8546, 0.6381], ["O", 0.7358, 0.081, 0.7108], ["Al", 0.8413, 0.3373, 0.9472], ["O", 0.4011, 0.0227, 0.725], ["Al", 0.4201, 0.415, 0.8448], ["Al", 0.0401, 0.2114, 0.9501], ["Al", 0.4716, 0.6372, 0.7058], ["Al", 0.2255, 0.2922, 0.8958], ["O", 0.3717, 0.2265, 0.6223], ["Al", 0.0231, 0.632, 0.6892], ["Al", 0.3427, 0.4843, 0.9489], ["O", 0.1061, 0.3338, 0.8177], ["Zn", 0.9336, 0.1675, 0.8244], ["Al", 0.8087, 0.6575, 0.6525], ["O", 0.2628, 0.3859, 0.8628], ["O", 0.4872, 0.3129, 0.8593], ["Zn", 0.9185, 0.9371, 0.9299], ["O", 0.2489, 0.6215, 0.8359], ["O", 0.8343, 0.6102, 0.6193], ["O", 0.1572, 0.3277, 0.6193], ["O", 0.3207, 0.1361, 0.9631], ["Al", 0.5091, 0.1912, 0.6358], ["O", 0.8227, 0.6809, 0.9612], ["O", 0.0138, 0.7338, 0.7165], ["Al", 0.8184, 0.6794, 0.8956], ["O", 0.7631, 0.3862, 0.8609], ["Zn", 0.3149, 0.6319, 0.7508], ["O", 0.3379, 0.4902, 0.7234], ["O", 0.8898, 0.9336, 0.7111], ["O", 0.4978, 0.6078, 0.835], ["O", 0.6711, 0.328, 0.6212], ["O", 0.4482, 0.768, 0.723], ["O", 0.2205, 0.2442, 0.768], ["Al", 0.5154, 0.6827, 0.6397], ["Al", 0.3951, 0.6664, 0.8145], ["O", 0.5312, 0.1919, 0.6713], ["O", 0.9581, 0.6444, 0.8376], ["Zn", 0.5977, 0.0567, 0.6858], ["Zn", 0.4819, 0.8213, 0.9472], ["O", 0.7323, 0.6298, 0.8629], ["O", 0.538, 0.1024, 0.8722], ["O", 0.3402, 0.4272, 0.9163], ["O", 0.6882, 0.7076, 0.9137], ["Zn", 0.4131, 0.1692, 0.8894], ["Al", 0.8892, 0.1706, 0.8981], ["Al", 0.2099, 0.1915, 0.6915], ["O", 0.5661, 0.5376, 0.7653], ["Al", 0.6027, 0.2485, 0.846], ["O", 0.6358, 0.1367, 0.8233], ["O", 0.184, 0.8205, 0.8186], ["O", 0.4332, 0.6649, 0.6721], ["Al", 0.3172, 0.3501, 0.6352], ["O", 0.3882, 0.3619, 0.81], ["O", 0.4962, 0.8254, 0.9077], ["O", 0.4875, 0.039, 0.6194]]}, "definitions": "The barrier for holes is the channel's valence edge less the insulator's, and that for electrons is the insulator's conduction edge less the channel's. By our own rule, the glass's valence edge passes over one filled level for every 20 anions, which in oxides usually puts it 0.2 to 0.7 eV under the highest, and with nitrogen can put it further. Its conduction edge passes over up to as many empty levels that are spread over fewer than ten atoms.", "run_times": ["r²SCAN and HSE06 on the channel's crystal (4 atoms): 11 s on 16 vCPUs (Intel Xeon).", "melt, quench and vibrations of the glass with PET-MAD, 6 runs (127 atoms): 2,725 to 2,866 s each on 4 vCPUs (AMD EPYC).", "r²SCAN relaxation of the glass in the DFT code, 6 runs (127 atoms): 168 to 658 s each on 16 vCPUs (AMD EPYC, Intel Xeon).", "levels of the glass in the DFT code, once with HSE06 and twice with dielectric-dependent PBE0, 6 runs (127 atoms): 252 to 1,050 s each on 16 vCPUs (AMD EPYC, Intel Xeon).", "melt and quench of the insulator on the channel with PET-MAD, 10 runs (311 atoms): 808 to 1,613 s each on 16 vCPUs (AMD EPYC, Intel Xeon).", "r²SCAN relaxation of the stack in the DFT code, 10 runs (401 atoms): 300 to 1,092 s each on 16 vCPUs (AMD EPYC, Intel Xeon)."]}